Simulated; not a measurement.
{"formula": "ZrFeCoSi2", "space_group": "I-4m2", "property": "electric field gradients and quadrupole couplings", "method": {"name": "r²SCAN", "program": "dft", "known_error": "In our tests on 74 crystals, 83 quadrupole couplings of various elements lay typically 10% from the measured ones, and within 25% four times in five, though small ones can be far off."}, "notes": ["The gradients are for atoms at rest. Vzz is the tensor's principal value of largest size. A coupling is the size of eQVzz/h, for the isotope's tabulated quadrupole moment Q (Stone, IAEA, INDC(NDS)-0833, 2021).", "The remaining notes are on the crystal's structure and ground state.", "r²SCAN puts the magnetic metals Cr, Fe and Co too low in energy beside many of their compounds, so one that has been made can seem unstable, most of all where that element is among its competing phases."], "caution": "Some of these results are doubtful; see the notes after them.", "structure": {"cell": {"a": 3.784, "c": 9.377}, "sites": [["Zr", "2a", 0, 0, 0], ["Fe", "2c", 0, 0.5, 0.25], ["Co", "2d", 0, 0.5, 0.75], ["Si", "4e", 0, 0, 0.3731]], "relaxed_in": "r²SCAN", "starting_structure": "a calculated one from the Open Quantum Materials Database"}, "values": {"sites": {"Zr": {"Vzz_1e21_V_per_m2": -4.09, "asymmetry": 0.0, "isotope": "91Zr", "quadrupole_coupling_size_MHz": 17.4, "highest_NQR_line_MHz": 5.22}, "Fe": {"Vzz_1e21_V_per_m2": 0.73, "asymmetry": 0.0}, "Co": {"Vzz_1e21_V_per_m2": 0.58, "asymmetry": 0.0, "Vzz_axis": "along c", "isotope": "59Co", "quadrupole_coupling_size_MHz": 5.85, "highest_NQR_line_MHz": 1.25}, "Si": {"Vzz_1e21_V_per_m2": 1.59, "asymmetry": 0.52}}}, "ground_state": {"method": "r²SCAN", "program": "dft", "energy_above_hull_meV_per_atom": 27, "magnetic_order": "none"}, "notes_on_the_results": {"notes": ["By Löwdin's projections, Co's d orbitals hold 8.03 electrons, and dxy + dx²−y² − (dxz + dyz)/2 − dz² is −0.07, with z along the axis of Vzz. These counts move charge from anions to cations, so they compare only between sites with like neighbours, and to about 0.03 electron. A positive imbalance makes Vzz more positive, but uneven p orbitals, which aren't counted, often outweigh it.", "At Zr, Fe and Si, a coarser mesh of k-points may change the gradient by up to a quarter, or by 0.04 × 10²¹ V/m² where it is small."]}, "run_times": {"this_property": ["r²SCAN single point with electric field gradients, 2 runs (5 atoms): 24 s (3,087 k-points) and 54 s (6,561 k-points) on 4 vCPUs (AMD EPYC).", "r²SCAN single point (5 atoms, 1,568 k-points): 24 s on 4 vCPUs (AMD EPYC).", "Together these used 6.8 vCPU-minutes."]}}